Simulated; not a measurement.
{"formula": "BaB4S7", "space_group": "Pmn2_1", "property": "orbital make-up of the electronic states", "method": {"name": "r²SCAN, with Löwdin's projections of the states", "program": "our DFT code", "known_error": "In our tests on 61 crystals, our DFT code and VASP agreed within 0.05 eV on a centre and 1 point on a share nine times in ten, but another choice of orbitals often changes a share by 10 to 60% of itself, and typically moves a centre by 0.1 eV, or by 0.3 for an early metal's d and 0.7 for a metal's p."}, "notes": ["Our DFT code projects the states on free atoms' orbitals, made orthogonal by Löwdin's method, and our own script averages over energy, so counts and shares are approximate.", "A shell's centre is the mean energy of the middle 80% of its filled states, over all its element's atoms, and its marks are the means around their 10% and 90% points. Its count includes its share of the bonds, so a formally empty shell has one too.", "Energies are from the valence-band top, and states are counted down to −17 eV. A shell may have gaps between its marks, so its centre is a mean and needn't be a level. Weight in a distant band can pull a mark far out, and the centre too.", "The shares of the highest filled and the lowest empty state are means over any states that are degenerate with them. Those within 0.3 eV can differ, since a flatter band nearby can outweigh that state.", "The rest of the states lies in shells that aren't named, such as most elements' outer s, or in no orbital, as between the atoms. Most metals' empty p shells aren't projected on, so their neighbours' counts and shares take in part of that weight.", "The empty d shell of Ba is projected on for the shares, and not for the counts.", "The d shell of Ba is wide enough to take in part of the neighbours' states, so its weight in the filled states can be too high.", "These states are calculated without spin–orbit coupling, which would split Ba 5p.", "The remaining notes are on the crystal's structure and ground state.", "The gap in r²SCAN is typically 20 to 30% too narrow, by our tests."], "structure": {"cell": {"a": 13.388, "b": 5.581, "c": 5.38}, "sites": [["Ba", "2a", 0, 0.1987, 0], ["B", "4b", 0.1243, 0.6715, 0.4076], ["B", "4b", 0.248, 0.1761, 0.4302], ["S", "2a", 0, 0.8093, 0.5247], ["S", "4b", 0.1284, 0.7126, 0.0527], ["S", "4b", 0.1283, 0.3415, 0.5037], ["S", "4b", 0.2371, 0.8459, 0.5536]], "relaxed_in": "r²SCAN", "starting_structure": "a calculated one from the Alexandria database"}, "values": {"filled_shells": {"Ba 5p": {"electrons_per_atom": 6.0, "centre_eV": -11.89, "lower_mark_eV": -12.5, "upper_mark_eV": -11.5}, "B 2p": {"electrons_per_atom": 2.3, "centre_eV": null, "lower_mark_eV": null, "upper_mark_eV": -2.2}, "S 3p": {"electrons_per_atom": 4.4, "centre_eV": -3.04, "lower_mark_eV": -7.3, "upper_mark_eV": -0.5}}, "shares_within_0.3_eV_of_the_valence_band_top_percent": {"S 3p": 91, "B 2p": 3, "Ba 5d": 2, "the rest": 4}, "shares_within_0.3_eV_of_the_conduction_band_bottom_percent": {"B 2p": 26, "Ba 5d": 19, "S 3p": 16, "the rest": 39}, "shares_of_the_highest_filled_state_percent": {"S 3p": 94, "B 2p": 3, "the rest": 3}, "shares_of_the_lowest_empty_state_percent": {"Ba 5d": 30, "B 2p": 29, "S 3p": 12, "the rest": 30}}, "ground_state": {"method": "r²SCAN", "program": "our DFT code", "energy_above_hull_meV_per_atom": 15, "magnetic_order": "none"}, "notes_on_the_results": {"notes": ["Part of B 2p lies far down, among the s bands, which pull its lower mark down to −13.7 eV, and can pull its centre too, which comes out at −6.72 eV, so neither is given as a value.", "The highest energy at which Ba 5p holds most of the states is −11.55 eV, and the next band begins 2.40 eV above that."]}, "run_times": {"this_property": ["Our DFT code, r²SCAN single point with density of states, 2 runs (24 atoms, 75 k-points, 550-point k-mesh for the density of states): 51 to 71 s each on 16 vCPUs (AMD EPYC).", "Of these, the runs added for the analysis of the shells (methods run: r²SCAN) used 14 vCPU-minutes.", "Of these, the runs added for the analysis of the band edges (methods run: r²SCAN) used 19 vCPU-minutes.", "A calculation may also rest on runs that weren't added for it."]}}